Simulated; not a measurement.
{"formula": "Mg3Ag8", "space_group": "C2/m", "property": "orbital make-up of the electronic states", "method": {"name": "r²SCAN, with Löwdin's projections of the states", "program": "our DFT code", "known_error": "In our tests on 61 crystals, our DFT code and VASP agreed within 0.05 eV on a centre and 1 point on a share nine times in ten, but another choice of orbitals often changes a share by 10 to 60% of itself, and typically moves a centre by 0.1 eV, or by 0.3 for an early metal's d and 0.7 for a metal's p."}, "notes": ["Our DFT code projects the states on free atoms' orbitals, made orthogonal by Löwdin's method, and our own script averages over energy, so counts and shares are approximate.", "A shell's centre is the mean energy of the middle 80% of its filled states, over all its element's atoms, and its marks are the means around their 10% and 90% points. Its count includes its share of the bonds, so a formally empty shell has one too.", "Energies are from the Fermi level, and states are counted down to −12 eV. A shell may have gaps between its marks, so its centre is a mean and needn't be a level. Weight in a distant band can pull a mark far out, and the centre too.", "Densities of states are of both spins, and are converged to about 5%, except beside narrow peaks and in dips. Those at the Fermi level are averaged over about 0.1 eV, so beside a steep edge they take in its tail."], "caution": "Some of these results are doubtful; see the notes after them.", "values": {"filled_shells": {"Ag 4d": {"electrons_per_atom": 9.9, "centre_eV": -5.1, "lower_mark_eV": -6.2, "upper_mark_eV": -3.9}}, "states_at_the_fermi_level_per_eV_per_atom": 0.28, "mean_states_per_eV_per_atom_in_ranges_from_the_fermi_level": {"−1.5 to 0 eV": 0.27, "−0.3 to 0 eV": 0.28, "0 to 0.3 eV": 0.27, "0 to 1.5 eV": 0.26}, "shares_at_the_fermi_level_percent": {"Ag 4d": 9, "the rest": 91}, "states_at_the_fermi_level_per_eV_per_atom_of_its_element": {"Ag 4d": 0.033}}, "structure": {"cell": {"a": 9.29, "b": 4.062, "c": 10.535, "beta": 104.55}, "sites": [["Mg", "2a", 0, 0, 0], ["Mg", "4i", 0.0971, 0, 0.6421], ["Ag", "4i", 0.1801, 0, 0.2723], ["Ag", "4i", 0.2735, 0, 0.9103], ["Ag", "4i", 0.3659, 0, 0.5452], ["Ag", "4i", 0.4546, 0, 0.1815]], "relaxed_in": "r²SCAN", "starting_structure": "a calculated one from the Alexandria database"}, "ground_state": {"method": "r²SCAN", "program": "our DFT code", "energy_above_hull_meV_per_atom": 3, "magnetic_order": "none"}, "notes_on_the_results": {"notes": ["Within 1.5 eV of the Fermi level the density of states, per eV and atom and averaged over about 0.1 eV, is highest (0.29) at −0.85 eV. Within 1.5 eV of the Fermi level it is lowest (0.22) at the upper end of that range.", "The rest of the states lies in shells that aren't named, such as most elements' outer s, or in no orbital, as between the atoms. At the Fermi level it is so large that the named shells are a poor description. Most metals' empty p shells aren't projected on, so their neighbours' counts and shares take in part of that weight."]}, "run_times": {"this_property": ["Our DFT code, r²SCAN single point with density of states (11 atoms, 400 k-points, 2,268-point k-mesh for the density of states): 52 s on 16 vCPUs (AMD EPYC)."]}}